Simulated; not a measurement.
{"material": "amorphous Si₇₀N₁₃O₉H₈ at 2.172 g/cm³", "nominal_atomic_percent": {"H": 8.0, "N": 13.0, "O": 9.0, "Si": 70.0}, "how_its_cells_were_made": "Learned potentials (NEPs) cooled 6 melts of about 105 atoms (starting temperature 3100 to 3500 K) at 6.9 to 31 K/ps, at the stated density. Of several coolings of each, the amorphous one of lowest energy was annealed by the learned potential PET-MAD. The amorphous ones were 6 from NEP89. VASP, in r²SCAN+rVV10 without spin, then relaxed each glass's atoms at 0 K. Springs hindered gas molecules from forming while it was hot, and O from bonding to C or H. The density is an input. So fast a quench leaves far more dangling bonds than a real film has, and the composition may really crystallise or unmix.", "cell": "Number 4 of 6. One cell's values scatter about the glass's.", "atoms_in_the_cell": {"H": 8, "N": 14, "O": 9, "Si": 73}, "structure": {"method": "A learned potential's quench, last relaxed in r²SCAN+rVV10 by our DFT code.", "cubic_cell_side_angstrom": 12.24, "positions_angstrom": {"H": [[6.59, 0.34, 4.99], [12.21, 10.24, 9.17], [7.24, 8.16, 10.4], [1.84, 9.3, 9.24], [2.41, 10.99, 8.02], [7.29, 6.73, 3.65], [12.21, 1.37, 11.7], [6.83, 0.05, 8.02]], "N": [[4.66, 8.23, 10.85], [1.55, 1.5, 7.32], [2.57, 0.24, 5.46], [1.21, 2.63, 10.0], [5.36, 10.46, 6.85], [1.57, 5.15, 11.05], [4.4, 10.61, 9.63], [11.2, 4.14, 10.88], [1.86, 8.33, 8.93], [5.91, 0.78, 5.6], [11.75, 0.54, 9.16], [2.33, 0.45, 9.88], [3.91, 2.69, 5.88], [4.23, 0.59, 7.8]], "O": [[7.54, 7.39, 8.04], [8.17, 3.32, 6.75], [6.17, 3.62, 5.08], [10.73, 3.24, 7.0], [9.37, 7.52, 6.18], [9.36, 5.41, 7.78], [7.4, 5.73, 6.07], [8.51, 4.23, 4.19], [9.27, 3.14, 9.21]], "Si": [[8.43, 6.53, 7.04], [7.37, 4.76, 12.07], [10.94, 8.33, 1.64], [0.31, 7.69, 8.37], [7.68, 9.81, 2.35], [10.08, 4.5, 3.78], [5.13, 9.51, 8.4], [3.35, 11.77, 8.89], [9.15, 6.48, 11.61], [3.37, 4.35, 6.06], [9.39, 3.77, 7.74], [11.92, 1.51, 4.29], [3.5, 8.04, 5.82], [4.08, 3.87, 1.55], [3.35, 7.81, 8.16], [8.76, 8.4, 0.75], [3.08, 11.32, 4.31], [8.73, 2.99, 0.55], [4.16, 3.18, 11.51], [0.92, 5.85, 3.83], [11.02, 5.17, 0.09], [7.27, 8.7, 9.01], [11.8, 9.03, 11.68], [3.17, 1.33, 6.66], [7.07, 11.5, 0.76], [3.66, 0.12, 2.2], [3.24, 5.47, 8.25], [10.43, 8.1, 5.07], [5.29, 2.25, 4.91], [1.06, 1.27, 8.95], [2.53, 7.43, 3.36], [9.95, 2.91, 10.7], [1.58, 9.38, 4.37], [9.56, 9.88, 3.72], [4.88, 10.6, 1.09], [1.79, 9.53, 12.12], [2.43, 7.55, 0.98], [10.83, 11.2, 12.02], [3.29, 5.13, 10.6], [0.1, 8.82, 6.22], [9.27, 9.93, 9.46], [5.9, 6.88, 3.13], [4.7, 9.95, 5.28], [10.56, 7.94, 9.98], [8.69, 10.38, 11.72], [11.69, 11.04, 6.41], [4.25, 6.91, 11.82], [7.58, 4.21, 5.52], [1.74, 0.9, 0.99], [0.46, 2.42, 2.24], [4.05, 9.75, 11.16], [1.8, 4.34, 2.21], [5.61, 5.7, 1.11], [0.51, 4.19, 10.08], [6.38, 2.71, 10.97], [10.7, 11.73, 4.42], [5.67, 12.17, 7.11], [11.18, 11.2, 8.64], [11.14, 0.9, 10.77], [0.55, 11.16, 1.09], [11.37, 3.43, 5.48], [0.86, 5.44, 8.06], [0.94, 0.52, 5.97], [12.0, 10.13, 3.02], [6.86, 1.61, 0.86], [5.57, 9.23, 3.09], [10.99, 6.62, 3.34], [10.65, 3.52, 1.75], [1.07, 5.7, 0.39], [2.37, 1.75, 11.05], [5.12, 1.99, 2.55], [1.05, 4.69, 5.84], [4.22, 6.2, 4.66]]}}, "density": {"method": "It's an input.", "g_per_cm3": 2.17}, "pressure": {"method": "The static pressure at that density, in r²SCAN+rVV10 by our DFT code.", "known_error": "It was within 1.5 GPa of VASP's in 19 films. It depends on the quench, and isn't a prediction of a deposited film's stress.", "gpa": -1.1}, "thermal_conductivity": {"method": "Calculated by the harmonic theory of Allen and Feldman, in r²SCAN+rVV10 without spin, by our plane-wave PAW DFT code. That relaxed the cell's atoms again at its volume, to 0.003 eV/Å, and found its force constants by perturbation theory, at 500 eV and the k-point (¼, ¼, ¼). They were interpolated to 4×4×4 wavevectors, with the long-ranged forces of the Born charges. A mode's diffusivity sums its couplings to the others by the heat flux, and we gave that sum's delta function a Gaussian's standard deviation of 1.2 meV, which is four spacings of the lower half of the modes. The modes have Bose–Einstein statistics, and the structure is frozen at every temperature. Anharmonicity, the long free paths of sound waves, any electrons' heat and a film's interfaces are left out.", "known_error": "It failed its check, and can read far too low. For 17 films of silicon nitride, silicon and carbon at room temperature, it gave a median 0.7 of the measured value, and 0.4 to 1.0 for eight in ten. It told them apart no better than one constant does. Hydrogenated silicon came out at a third of the measured value, and a bulk diamond-like carbon at under a tenth. Three carbon films read 0.8 to 1.5 at room temperature, and 0.4 to 0.9 at 100 K.", "cautions": ["Some of these results are doubtful; see the notes after them."], "at_300_k_w_per_m_k": 0.633, "along_x_y_and_z_at_300_k_w_per_m_k": [0.573, 0.674, 0.652], "by_temperature_w_per_m_k": {"100 K": 0.369, "150 K": 0.491, "200 K": 0.562, "250 K": 0.605, "300 K": 0.633, "400 K": 0.664, "500 K": 0.681, "600 K": 0.69}, "notes_on_the_results": {"cautions": ["In this cell, halving or doubling the Gaussian changes the value at 100 K by 12%."]}}, "dielectric_response": {"method": "Perturbation theory in r²SCAN+rVV10 by our DFT code, on a shifted 2×2×2 mesh, with the ions' part from the harmonic modes at Γ. One soft mode can dominate that part in a cell.", "known_error": "These weren't checked against measurements, and defect levels in a quenched cell's gap can inflate them. In 16 cells the electronic constant was a median 7% above that of a method in VASP, and the static one 11%.", "electronic_dielectric_constant": 10.9, "static_dielectric_constant": 13.4, "mean_born_charges_e": {"H": -0.4, "N": -3.04, "O": -2.32, "Si": 0.91}}, "run_times": ["r²SCAN+rVV10 relaxation, perturbation theory with a field and Allen–Feldman sums in our DFT code (104 atoms): 916 s on 16 vCPUs (AMD EPYC)."]}